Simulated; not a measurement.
{"formula": "Sc3CBi", "space_group": "Cmmm", "property": "Bader charges", "method": {"name": "r²SCAN, with Bader's analysis of the density", "program": "our DFT code", "known_error": "In our tests on over 100 crystals, our DFT code's and VASP's mean charges of an element differed by 0.01 e in the median, and by about 0.3 e at most, in perchlorates, where our DFT code's match a calculation with all the electrons."}, "notes": ["Sites are numbered by element in the order of the structure's list, and are given only where an element's atoms differ by 0.05 e or more.", "A Bader charge is not an oxidation state: in a salt it's usually smaller, and in an alloy it also counts how the atoms share the space.", "Our own script averages the atoms' charges, and gives any maximum of the density on a bond between two like atoms of a non-metal or metalloid to those atoms.", "Electrons between the atoms, as in an electride, count as an atom's unless the density has a maximum there.", "The values leave out spin–orbit coupling."], "caution": "The crystal's structure or ground state is in some doubt; see the notes after the results.", "values": {"mean_charges_e": {"Sc": 1.41, "C": -2.41, "Bi": -1.81}, "charges_of_unlike_sites_e": {"Sc1": 1.53, "Sc2": 1.43, "Sc3": 1.26}, "mean_basin_volumes_Å3": {"Sc": 12.9, "C": 18.3, "Bi": 40.5}}, "structure": {"cell": {"a": 6.383, "b": 13.601, "c": 4.497}, "sites": [["Sc", "4e", 0.25, 0.25, 0], ["Sc", "4g", 0.2315, 0, 0], ["Sc", "4j", 0, 0.1288, 0.5], ["C", "4i", 0, 0.1295, 0], ["Bi", "4j", 0, 0.3652, 0.5]], "relaxed_in": "r²SCAN", "starting_structure": "a calculated one from the Alexandria database"}, "ground_state": {"method": "r²SCAN", "program": "our DFT code", "energy_above_hull_meV_per_atom": 0, "magnetic_order": "ferromagnetic", "kind_of_order_is_decided_in_this_method": false}, "notes_on_the_results": {"notes": ["The remaining notes are on the crystal's structure and ground state.", "The magnetic order is undecided, since the lowest states are too close to rank with confidence. DFT often gives a metal weak moments that the real one lacks, so this one's may not be real."]}, "run_times": {"this_property": ["Our DFT code, r²SCAN single point with Bader charges (10 atoms, 480 k-points, spin-polarised): 52 s on 16 vCPUs (AMD EPYC)."]}}